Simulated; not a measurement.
{"formula": "Ti6Ni5Zn", "space_group": "C2/m", "property": "plasma frequency and Fermi velocity", "method": {"name": "r²SCAN", "program": "The DFT code and BoltzTraP2 26.3.1", "known_error": "In our tests on 28 metals, its plasma frequencies missed the measured ones by 13% in the median and were mostly too high, most of all in the magnets Fe and FeSn, at 1.7 and 2.6 times the measured."}, "notes": ["BoltzTraP2 interpolated the bands from 2714 irreducible k-points. The sums over the Fermi surface are at 300 K, without spin–orbit coupling. The plasma frequency is Drude's, unscreened. All electrons are taken to have one mean free path λ, which isn't calculated. Correlations that make electrons heavier are left out.", "These are the figures of the magnetic order that is given, and can change much with that order.", "The remaining notes are on the crystal's structure and ground state.", "r²SCAN can give a metal moments that are too large, or that the real one lacks, and can choose the wrong order."], "caution": "The crystal's structure or ground state is in some doubt; see the notes after the results.", "values": {"plasma_frequency_eV": 2.86, "rms_fermi_velocity_1e5_m_per_s": 2.42, "resistivity_times_mean_free_path_1e-16_ohm_m2": 16.5, "lowest_plasma_frequency_eV": 2.19, "highest_plasma_frequency_eV": 3.59, "resistivity_times_mean_free_path_along_best_axis_1e-16_ohm_m2": 11.7, "resistivity_times_mean_free_path_along_worst_axis_1e-16_ohm_m2": 24.1, "spin_polarisation_of_current_percent": -13}, "structure": {"cell": {"a": 13.246, "b": 5.945, "c": 4.398, "beta": 108.4}, "sites": [["Ti", "4g", 0, 0.2435, 0], ["Ti", "8j", 0.1751, 0.2469, 0.6399], ["Ni", "2c", 0, 0, 0.5], ["Ni", "4i", 0.1605, 0, 0.0829], ["Ni", "4i", 0.3449, 0, 0.9179], ["Zn", "2d", 0, 0.5, 0.5]], "relaxed_in": "r²SCAN", "starting_structure": "a calculated one from the Alexandria database"}, "ground_state": {"method": "r²SCAN", "program": "dft", "energy_above_hull_meV_per_atom": 47, "magnetic_order": "ferromagnetic", "kind_of_order_is_decided_in_this_method": false}, "notes_on_the_results": {"notes": ["The plasma frequency is 3.59 eV along b, 2.61 at 21° from [10−1] and 2.19 at 34° from [101], with a root mean square of 2.86.", "The resistivity times λ is 11.7 × 10⁻¹⁶ Ω m² along b, 18.2 at 26° from [10−1] and 24.1 at 28° from [101], with a harmonic mean of 16.5.", "The mean plasma frequency is 1.88 eV for the majority spin and 2.15 eV for the minority spin, which add in squares. In these sums the two spins have 0.48 and 0.25 states per eV and atom, with root-mean-square velocities of 1.97 and 3.10 × 10⁵ m/s. With one relaxation time, the current's spin polarisation is 13%, in favour of the minority spin.", "The remaining notes are on the crystal's structure and ground state.", "The crystal's relaxation began in space group Immm with 12 atoms in the primitive cell, and didn't keep that symmetry.", "The magnetic order is undecided, since the lowest states are too close to rank with confidence."]}, "run_times": {"this_property": ["r²SCAN single point with band energies, 14 runs (12 atoms, 540 k-points, spin-polarised): from 35 s (bands at 325 k-points) to 2.1 min (bands at 320 k-points) on 16 vCPUs, summing to 17 min.", "BoltzTraP2, band interpolation and Boltzmann transport, 4 runs (12 atoms): from 6 s (19 bands, 358 irreducible k-points) to 39 s (19 bands, 2,714 irreducible k-points) on 4 vCPUs (AMD EPYC), summing to 61 s.", "Together these used 4.7 vCPU-hours."]}}